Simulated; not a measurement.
{"formula": "ZnCr2GeO6", "space_group": "R3", "property": "Bader charges", "method": {"name": "r²SCAN+U (U = 1 eV on Cr), with Bader's analysis of the density", "program": "our DFT code", "known_error": "In our tests on over 100 crystals, our DFT code's and VASP's mean charges of an element differed by 0.01 e in the median, and by about 0.3 e at most, in perchlorates, where our DFT code's match a calculation with all the electrons."}, "notes": ["A Bader charge is not an oxidation state: in a salt it's usually smaller, and in an alloy it also counts how the atoms share the space.", "Our own script averages the atoms' charges, and gives any maximum of the density on a bond between two like atoms of a non-metal or metalloid to those atoms.", "The remaining notes are on the crystal's structure and ground state.", "In our tests on oxides, the gap in r²SCAN with a U missed measured ones by 0.5 eV on average, and was about as often too wide as too narrow.", "r²SCAN+U can choose the wrong magnetic order, or give one to a crystal that really has none."], "structure": {"cell": {"a": 5.007, "c": 13.548}, "sites": [["Zn", "3a", 0, 0, 0], ["Cr", "3a", 0, 0, 0.2141], ["Cr", "3a", 0, 0, 0.7197], ["Ge", "3a", 0, 0, 0.519], ["O", "9b", 0.0085, 0.3534, 0.791], ["O", "9b", 0.0512, 0.6827, 0.2836]], "relaxed_in": "r²SCAN+U (U = 1 eV on Cr)", "starting_structure": "a calculated one from the Alexandria database"}, "values": {"mean_charges_e": {"Zn": 1.37, "Cr": 1.89, "Ge": 2.49, "O": -1.27}, "mean_basin_volumes_Å3": {"Zn": 8.9, "Cr": 7.7, "Ge": 6.3, "O": 11.2}}, "ground_state": {"method": "r²SCAN+U", "program": "our DFT code", "energy_above_hull_meV_per_atom": 66, "magnetic_order": "ferromagnetic"}, "run_times": {"this_property": ["Our DFT code, r²SCAN+U single point with Bader charges (10 atoms, 8×8×8 k-mesh, spin-polarised): 31 s on 16 vCPUs (AMD EPYC)."]}}